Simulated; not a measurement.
{"formula": "CdSnO3", "space_group": "Pnma", "property": "band gap under pressure", "method": {"name": "r²SCAN, from cells of slightly less and more volume with the shape and atoms relaxed, at 0 K", "program": "dft", "known_error": "In our tests of r²SCAN on nine mostly stiff crystals without moments, the gap's dE/d ln V was on average 1.0 eV from the measured one and its dE/dP 7 meV per GPa, though a soft crystal's error per GPa can be many times that."}, "notes": ["The slopes leave out spin–orbit coupling, which can change them.", "The remaining notes are on the crystal's structure and ground state.", "A real form can lie above another if it is made at high pressure or temperature. DFT can also misrank two forms, as r²SCAN puts rutile above anatase, and hcp Co above bcc.", "The gap of an oxide of Zn, Cd, In or tetravalent Sn in r²SCAN is often half the real one."], "structure": {"cell": {"a": 5.6, "b": 7.904, "c": 5.476}, "sites": [["Cd", "4c", 0.0462, 0.25, 0.4883], ["Sn", "4a", 0, 0, 0], ["O", "4c", 0.4497, 0.25, 0.6124], ["O", "8d", 0.1976, 0.5602, 0.6942]], "relaxed_in": "r²SCAN", "starting_structure": "a calculated one from the Materials Project"}, "values": {"gap_slope_with_pressure_meV_per_GPa": 43.1, "gap_slope_with_log_volume_eV": -8.01, "least_direct_gap_slope_with_log_volume_eV": -8.01, "hydrostatic_bulk_modulus_GPa": 186}, "measured": ["Measured on CdSnO3 (phase not stated): bulk modulus 185 GPa."], "ground_state": {"method": "r²SCAN", "program": "dft", "energy_above_hull_meV_per_atom": 9, "band_gap_eV": 1.62, "band_gap_with_spin_orbit_eV": 1.62, "magnetic_order": "none"}, "notes_on_the_results": {"notes": ["With 2% less and more volume (steps of 0.02 in ln V), and the shape and atoms relaxed, the pressure changes by +3.89 and −3.54 GPa, which is a bulk modulus of 186 GPa. Each 1% of volume changes a by 0.29%, b by 0.39% and c by 0.32%.", "The r²SCAN gap changes by +162 meV when squeezed and by −159 meV when stretched, so dE/d ln V is −8.01 eV and dE/dP is 43.1 meV per GPa.", "The gap stays direct, so the least direct gap has nearly the same slope.", "The remaining notes are on the crystal's structure and ground state.", "Another structure of this formula, one from the Materials Project in space group R-3, lies 8 meV per atom below the crystal."]}, "run_times": {"this_property": ["r²SCAN relaxation in a fixed cell, 6 runs (20 atoms, 150 k-points): from 12 s (1 step) to 28 s (2 steps) on 16 vCPUs (Intel Xeon), summing to 2.0 min.", "r²SCAN single point with band energies (20 atoms, 36 k-points, bands at 40 k-points): 26 s on 4 vCPUs (Intel Xeon).", "r²SCAN single point with band energies, 2 runs (20 atoms, 36 k-points, bands at 60 k-points): 10 to 12 s each on 16 vCPUs (Intel Xeon).", "Together these used 40 vCPU-minutes."]}}